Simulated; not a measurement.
{"formula": "Lu6Ge4O17", "space_group": "P2/c", "property": "self-trapping of a carrier as a small polaron", "of": {"carrier": "hole"}, "method": {"name": "r²SCAN supercell at one k-point, searched from several distortions in PBEsol, with the carrier's self-interaction avoided by taking its energy from an orbital of the distorted, neutral cell and its forces from a run with a twentieth of it, and corrected for the cell's size", "program": "VASP 6.6.1, with our DFT code for the permittivities, and pydefect 0.10.1 for the correction", "known_error": "In 34 cases in oxides and halides, of which only three were free holes, it agreed with measurement on whether a carrier traps itself."}, "notes": ["The remaining notes are on the crystal's structure and ground state.", "The gap in r²SCAN is typically 20 to 30% too narrow, by our tests."], "values": {"trapping_energy_eV": null}, "structure": {"cell": {"a": 10.89, "b": 6.868, "c": 10.528, "beta": 111.58}, "sites": [["Lu", "4g", 0.073, 0.1617, 0.4266], ["Lu", "4g", 0.3304, 0.4053, 0.6946], ["Lu", "4g", 0.4515, 0.2533, 0.0256], ["Ge", "4g", 0.117, 0.3613, 0.8967], ["Ge", "4g", 0.2764, 0.0761, 0.229], ["O", "2e", 0, 0.5296, 0.25], ["O", "4g", 0.0549, 0.1558, 0.9488], ["O", "4g", 0.1286, 0.1426, 0.2482], ["O", "4g", 0.1461, 0.4477, 0.5128], ["O", "4g", 0.2573, 0.1122, 0.6119], ["O", "4g", 0.2597, 0.3239, 0.8623], ["O", "4g", 0.344, 0.2764, 0.1722], ["O", "4g", 0.4005, 0.0222, 0.3872], ["O", "4g", 0.4855, 0.4229, 0.6126]], "relaxed_in": "r²SCAN", "starting_structure": "a measured one from the Crystallography Open Database"}, "ground_state": {"method": "r²SCAN", "program": "our DFT code", "energy_above_hull_meV_per_atom": 14, "magnetic_order": "none"}, "notes_on_the_results": {"notes": ["The supercell has 108 atoms, and its images lie 12.0 Å apart. In that cell, at one mean-value k-point, away from Γ, VASP relaxed six starting distortions with PBEsol, and then with r²SCAN the lowest that stayed localised. In r²SCAN, at that k-point, the undistorted cell's highest filled orbital is 68% on O and 32% on Lu, counting only what lies within spheres about the atoms. The hole's level is the energy of the highest filled orbital of the distorted, neutral cell.", "Self-trapping energy: not settled, since r²SCAN puts Lu's 4f levels so high that they make much of the valence-band top, from which the hole's energy is counted.", "In the lowest state whose relaxation finished in r²SCAN, the hole traps itself and gains 0.73 eV over a free one at the valence-band top, and its level lies 2.04 eV above that edge. These numbers, and the structure below, are only for information and may be wrong.", "The carrier is shared by two O, which close from 2.71 to 2.38 Å and hold 36% of its orbital each.", "These energies already include pydefect's correction for the cell's small size, mostly for the ions' polarisation beyond it. It lowers the hole's energy by 0.34 eV and deepens its level by 0.67 eV, but those parts depend on the supercell. The correction uses a high-frequency permittivity of 3.4 to 3.5 by axis, and a static permittivity of 9.1 to 12.0 by axis."]}, "run_times": {"this_property": ["Our DFT code, r²SCAN single point (54 atoms, 18 k-points): 12 s on 16 vCPUs (AMD EPYC).", "Our DFT code, r²SCAN DFPT Γ-point phonons, permittivity and Born charges with their ground state (54 atoms, 18 k-points, further k-points of its own for the field's response): 8.8 min on 16 vCPUs (AMD EPYC).", "pydefect, finite-size charge corrections, 7 runs: 2 to 6 s each on 4 vCPUs, summing to 21 s."]}}